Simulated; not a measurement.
{"formula": "La4MgZn", "space_group": "P4/mmm", "property": "plasma frequency and Fermi velocity", "method": {"name": "r²SCAN", "program": "The DFT code and BoltzTraP2 26.3.1", "known_error": "In our tests on 28 metals, its plasma frequencies missed the measured ones by 13% in the median and were mostly too high, most of all in the magnets Fe and FeSn, at 1.7 and 2.6 times the measured."}, "notes": ["BoltzTraP2 interpolated the bands from 126 irreducible k-points. The sums over the Fermi surface are at 300 K, without spin–orbit coupling. The plasma frequency is Drude's, unscreened. All electrons are taken to have one mean free path λ, which isn't calculated. Correlations that make electrons heavier are left out.", "These are the figures of the magnetic order that is given, and can change much with that order.", "The remaining notes are on the crystal's structure and ground state.", "r²SCAN can give a metal moments that are too large, or that the real one lacks, and can choose the wrong order."], "values": {"plasma_frequency_eV": 3.19, "rms_fermi_velocity_1e5_m_per_s": 4.42, "resistivity_times_mean_free_path_1e-16_ohm_m2": 22.9, "lowest_plasma_frequency_eV": 2.74, "highest_plasma_frequency_eV": 3.4, "resistivity_times_mean_free_path_along_best_axis_1e-16_ohm_m2": 19.9, "resistivity_times_mean_free_path_along_worst_axis_1e-16_ohm_m2": 33.0, "spin_polarisation_of_current_percent": 21}, "structure": {"cell": {"a": 3.882, "c": 12.756}, "sites": [["La", "2g", 0, 0, 0.364], ["La", "2h", 0.5, 0.5, 0.1612], ["Mg", "1a", 0, 0, 0], ["Zn", "1d", 0.5, 0.5, 0.5]], "relaxed_in": "r²SCAN", "starting_structure": "a calculated one from the Alexandria database"}, "ground_state": {"method": "r²SCAN", "program": "dft", "energy_above_hull_meV_per_atom": 6, "magnetic_order": "ferromagnetic", "kind_of_order_is_decided_in_this_method": false}, "notes_on_the_results": {"notes": ["The plasma frequency is 3.40 eV in the ab plane and 2.74 along c, with a root mean square of 3.19.", "The resistivity times λ is 19.9 × 10⁻¹⁶ Ω m² in the ab plane and 33.0 along c, with a harmonic mean of 22.9.", "The mean plasma frequency is 2.48 eV for the majority spin and 2.01 eV for the minority spin, which add in squares. In these sums the two spins have 0.38 and 0.26 states per eV and atom, with root-mean-square velocities of 4.46 and 4.37 × 10⁵ m/s. With one relaxation time, the current's spin polarisation is 21%, in favour of the majority spin."]}, "run_times": {"this_property": ["r²SCAN single point with band energies, 3 runs (6 atoms, 484 k-points, spin-polarised): from 11 s (bands at 56 k-points) to 23 s (bands at 320 k-points) on 16 vCPUs (AMD EPYC), summing to 50 s.", "BoltzTraP2, band interpolation and Boltzmann transport, 2 runs (6 atoms, 12 bands): 5 s (56 irreducible k-points) and 6 s (126 irreducible k-points) on 4 vCPUs (AMD EPYC).", "Together these used 14 vCPU-minutes."]}}